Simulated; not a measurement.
{"formula": "ScAlN2", "space_group": "Pmc2_1", "property": "point defect", "of": {"defect": "Al on Sc's site"}, "method": {"name": "HSE06 supercell at one k-point, with the atoms held where r²SCAN left them after a search in PBEsol, and corrected for its size", "program": "VASP 6.6.1, with our DFT code for the band gap and the permittivities, and pydefect 0.10.1 for the correction", "known_error": "This sort of defect wasn't checked systematically, but donors' levels deeper than 0.1 eV were 0.3 eV from measured ones on average, and anion vacancies' 0.5 eV; it binds localised holes less deeply than our study in r²SCAN, by up to 2 eV in the widest gaps."}, "notes": ["Charges from +2 to −2 were calculated, in a supercell of 64 atoms whose images lie 9.9 Å apart. There, at one mean-value k-point, away from Γ, VASP relaxed 14 defect structures with PBEsol, and then, with r²SCAN, the best at each charge that the defect held. A relaxation stops, often at its first step in the second functional, once it is predicted to gain under 4 meV more in the first or 8 meV in the second, and that gain is counted. One that runs out of steps may have up to 50 meV left. The size correction (after Kumagai and Oba) uses a static permittivity of 9.8 to 15.4 by axis.", "An electron that might trap itself beside it wasn't sought. Only the nearest neighbours are listed, so longer bonds may be left out.", "The remaining notes are on the crystal's structure and ground state.", "The gap in r²SCAN is typically 20 to 30% too narrow, by our tests."], "caution": "Some of these results are doubtful; see the notes after them.", "values": {"host_band_gap_eV": 4.22, "stable_charges": [0], "transition_levels": []}, "structure": {"cell": {"a": 3.323, "b": 5.904, "c": 4.952}, "sites": [["Sc", "2a", 0, 0.1755, 0], ["Al", "2b", 0.5, 0.3403, 0.4814], ["N", "2a", 0, 0.1831, 0.5643], ["N", "2b", 0.5, 0.3594, 0.1015]], "relaxed_in": "r²SCAN", "starting_structure": "an ordered model of a disordered alloy, made by putting other elements into a structure from the Materials Project or the Crystallography Open Database and relaxing it with the learned potential PET-OMat"}, "ground_state": {"method": "r²SCAN", "program": "our DFT code", "energy_above_hull_meV_per_atom": 197, "magnetic_order": "none"}, "notes_on_the_results": {"notes": ["VASP then ran HSE06 on two of the defect's structures and on the perfect cell, with the atoms held. Those are the states that were stable in r²SCAN or might become so, and the hybrid hasn't tested any other charge. The valence-band top is the perfect cell's highest level, moved by r²SCAN's step from its k-point to the true top, and the gap of 4.2 eV is HSE06's by our DFT code.", "The defect is neutral at every Fermi level, with no level found in the gap. No positive state was found to be stable in the gap. No negative state was found to be stable in the gap.", "Counting from the valence-band top, the study from r²SCAN's energies, in the same gap, has (+1/0) at 0.14 eV. That study's energy at a charge of +1 isn't plain r²SCAN's, whose self-interaction tends to spread a carrier. The trapped hole's energy is taken from its orbital, as calculated in the same structure without that carrier.", "At a charge of 0, it has 4 N at 1.91 to 2.01 Å, where Sc had 4 N at 2.05 to 2.16 Å.", "In HSE06 some of the charge is in a band at a charge of +1, so that state is left out.", "These further numbers aren't settled. A state at a charge of +1 isn't counted, since some of the charge is in a band. If it is counted, then by HSE06's own states, at +1 and 0, (+1/0) lies 0.05 eV above the valence-band top. The energy of so spread a hole depends on the cell. At its one k-point, the perfect crystal's highest filled level lies 0.17 eV below the valence-band top, and the hole gains up to 0.17 eV by exchange with itself.", "HSE06 often makes so wide a gap too narrow, by a few tenths of an eV or, in the widest, by over 2 eV, so levels may lie further from one edge or both than is given, and one just inside the true gap may be missed.", "The remaining notes are on the crystal's structure and ground state.", "Another structure of this formula, one from the Materials Project in space group Pna2_1, lies 20 meV per atom below the crystal."]}, "run_times": {"this_property": ["Our DFT code, r²SCAN single point (8 atoms, 90 k-points): 6 s on 4 vCPUs (Intel Xeon).", "Our DFT code, HSE06 single point with band energies (8 atoms, 64 k-points, bands at 2 k-points): 16 s on 16 vCPUs (AMD EPYC).", "Our DFT code, r²SCAN single point with band energies (8 atoms, 250 k-points, bands at 4 k-points): 10 s on 4 vCPUs (Intel Xeon).", "Our DFT code, r²SCAN DFPT Γ-point phonons, permittivity and Born charges with their ground state (8 atoms, 90 k-points, further k-points of its own for the field's response): 10 s on 16 vCPUs (AMD EPYC).", "pydefect, finite-size charge corrections, 21 runs: 2 to 4 s each on 4 vCPUs, summing to 51 s.", "Its runs, timed or not, include those on the perfect crystal, and the semilocal search for the defect's structures."]}}